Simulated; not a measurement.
{"formula": "Ag2CuAsSe4", "space_group": "I-4", "property": "dielectric response", "method": {"name": "r²SCAN perturbation theory for the field, and r²SCAN+rVV10 finite displacements for the vibrations, at 0 K", "program": "dft", "known_error": "In our tests against measurements, in r²SCAN, electronic permittivities were typically 5% off (81 crystals)."}, "notes": ["HSE06, or a U, can also open a gap in a crystal that is really a metal, and an insulator's response then doesn't apply to it.", "The remaining notes are on the crystal's structure and ground state.", "r²SCAN+rVV10 puts Cu's and Ag's filled d levels too high, so such a compound's gap is typically 0.6 to 1.1 eV too narrow, and can close."], "structure": {"cell": {"a": 5.946, "c": 10.825}, "sites": [["Ag", "2a", 0, 0, 0], ["Ag", "2c", 0, 0.5, 0.25], ["Cu", "2b", 0, 0, 0.5], ["As", "2d", 0, 0.5, 0.75], ["Se", "8g", 0.214, 0.2524, 0.622]], "relaxed_in": "r²SCAN+rVV10", "starting_structure": "a calculated one from the Alexandria database"}, "values": {"static_permittivity": null, "electronic_permittivity": null, "ionic_permittivity": null, "refractive_index": null, "principal_refractive_indices": null, "birefringence": null, "reflectance_below_the_gap": null, "electronic_polarisability_Å3_per_formula_unit": null, "static_permittivity_tensor": null, "electronic_permittivity_tensor": null, "born_charges_e": null, "infrared_active_frequencies_cm-1": null, "permittivity_that_each_adds": null, "other_optical_frequencies_cm-1": null, "highest_polar_longitudinal_frequency_cm-1": null}, "ground_state": {"method": "r²SCAN+rVV10", "program": "dft", "energy_above_hull_meV_per_atom": 35, "magnetic_order": "none"}, "notes_on_the_results": {"notes": ["No permittivity is given. In r²SCAN+rVV10 the crystal has no gap, so it screens a steady field completely.", "The crystal has no gap in r²SCAN+rVV10, and a separate run found one of 0.41 eV in HSE06."]}}